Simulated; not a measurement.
{"material": "amorphous Zn₀.₇Y₀.₃O₀.₇N₀.₃ on 4H-SiC", "family": "amorphous insulators on GaN and silicon carbide", "design": {"channel": "4H-SiC", "host": "Zn", "guest": "Y", "share": 0.3, "nitrogen": 0.3}, "what": "one periodic stack of amorphous Zn₀.₇Y₀.₃O₀.₇N₀.₃ and 4H-SiC(0001), with two interfaces", "formula": "Y18Zn42C120H24N22O48Si120", "method": "Quenched from the melt with the learned potential PET-MAD, and partly relaxed in r²SCAN with the channel's inner planes held. The barriers use this stack's line-up, HSE06 edges for the channel, and dielectric-dependent PBE0 edges for the vibrating glass. The channel is two mirrored halves, whose backs are capped with hydrogen and face each other across a gap.", "check_against_measurements": {"summary": "Barriers for holes were compared with 18 photoemission values from three groups, mostly of simple oxides on GaN. A change of insulator within one group's values was 0.63 eV off, against 1.03 eV for predicting no change, but among the metal oxides alone it was hardly better than predicting no change. Barriers for electrons failed the same check (1.6 eV off, no better than no change), and oxynitrides, the interface's own dipole and the other properties are unchecked.", "properties": {"barrier for holes": {"bar": "missed, with an error in a change of 0.63 eV, where 0.5 was allowed and predicting no change gives 1.03", "least_change_taken_as_resolved": "0.65 eV"}}, "failed": {"barrier for electrons": "an error in a change of 1.63 eV, against a bar of 0.50 and 1.60 for predicting no change"}}, "caveats": ["The hybrid's gaps of these glasses can miss those of real films by about 2 eV either way. Silica's is 9.9 eV against a measured 8.9 (Afanas'ev and Stesmans, 2000), and MgO's barriers on GaN are 2.3 eV for holes and 0.1 for electrons, against a measured 1.2 and 2.8 (Supardan and colleagues, 2019)."], "caution": "Some of these results are doubtful; see the notes after them.", "quench_ps": 14.7, "barriers_ev": {"electrons": -1.454, "holes": 1.0}, "r2scan_gap_at_one_k_point_ev": 0.133, "largest_force_left_ev_angstrom": 0.125, "structure_from_learned_potential": {"lattice_angstrom": [[9.228, 5.328, 0.0], [-9.228, 5.328, 0.0], [0.0, 0.0, 48.892]], "sites_fractional": [["Si", 0.0008, 0.4997, 0.5588], ["Si", 0.1673, 0.8365, 0.5611], ["Si", 0.9983, 0.9983, 0.5605], ["Si", 0.1684, 0.3386, 0.5614], ["Si", 0.3307, 0.6719, 0.5623], ["Si", 0.3367, 0.1683, 0.5587], ["Si", 0.5001, 0.5005, 0.5607], ["Si", 0.6654, 0.8316, 0.5604], ["Si", 0.5012, 0.0001, 0.5595], ["Si", 0.671, 0.3351, 0.5604], ["Si", 0.8293, 0.6654, 0.5614], ["Si", 0.8328, 0.1668, 0.5631], ["C", 0.166, 0.6698, 0.5475], ["C", 0.3337, 0.0005, 0.5471], ["C", 0.1671, 0.168, 0.5481], ["C", 0.3342, 0.504, 0.5484], ["C", 0.4999, 0.833, 0.5477], ["C", 0.503, 0.3352, 0.5476], ["C", 0.6654, 0.6663, 0.5475], ["C", 0.8326, 1.0, 0.5483], ["C", 0.6683, 0.1676, 0.5478], ["C", 0.8339, 0.5017, 0.5474], ["C", 0.9985, 0.8324, 0.5484], ["C", 0.9996, 0.3316, 0.5477], ["Si", 0.1669, 0.6674, 0.5091], ["Si", 0.3331, 0.9997, 0.5087], ["Si", 0.1663, 0.167, 0.5092], ["Si", 0.3334, 0.5011, 0.5096], ["Si", 0.4998, 0.8327, 0.5092], ["Si", 0.5007, 0.3338, 0.5089], ["Si", 0.6664, 0.6666, 0.5091], ["Si", 0.833, 0.0003, 0.5095], ["Si", 0.6675, 0.167, 0.5093], ["Si", 0.8333, 0.5004, 0.509], ["Si", 0.9995, 0.8328, 0.5094], ["Si", 0.9997, 0.3324, 0.5093], ["C", 0.1667, 0.5, 0.4962], ["C", 0.3333, 0.8333, 0.4962], ["C", 0.1667, 1.0, 0.4962], ["C", 0.3333, 0.3333, 0.4962], ["C", 0.5, 0.6667, 0.4962], ["C", 0.5, 0.1667, 0.4962], ["C", 0.6667, 0.5, 0.4962], ["C", 0.8333, 0.8333, 0.4962], ["C", 0.6667, 1.0, 0.4962], ["C", 0.8333, 0.3333, 0.4962], ["C", 0.0, 0.6667, 0.4962], ["C", 0.0, 0.1667, 0.4962], ["Si", 0.1667, 0.5, 0.4575], ["Si", 0.3333, 0.8333, 0.4575], ["Si", 0.1667, 1.0, 0.4575], ["Si", 0.3333, 0.3333, 0.4575], ["Si", 0.5, 0.6667, 0.4575], ["Si", 0.5, 0.1667, 0.4575], ["Si", 0.6667, 0.5, 0.4575], ["Si", 0.8333, 0.8333, 0.4575], ["Si", 0.6667, 1.0, 0.4575], ["Si", 0.8333, 0.3333, 0.4575], ["Si", 0.0, 0.6667, 0.4575], ["Si", 0.0, 0.1667, 0.4575], ["C", 0.1667, 0.6667, 0.4446], ["C", 0.3333, 0.0, 0.4446], ["C", 0.1667, 0.1667, 0.4446], ["C", 0.3333, 0.5, 0.4446], ["C", 0.5, 0.8333, 0.4446], ["C", 0.5, 0.3333, 0.4446], ["C", 0.6667, 0.6667, 0.4446], ["C", 0.8333, 0.0, 0.4446], ["C", 0.6667, 0.1667, 0.4446], ["C", 0.8333, 0.5, 0.4446], ["C", 0.0, 0.8333, 0.4446], ["C", 0.0, 0.3333, 0.4446], ["Si", 0.1667, 0.6667, 0.406], ["Si", 0.3333, 0.0, 0.406], ["Si", 0.1667, 0.1667, 0.406], ["Si", 0.3333, 0.5, 0.406], ["Si", 0.5, 0.8333, 0.406], ["Si", 0.5, 0.3333, 0.406], ["Si", 0.6667, 0.6667, 0.406], ["Si", 0.8333, 0.0, 0.406], ["Si", 0.6667, 0.1667, 0.406], ["Si", 0.8333, 0.5, 0.406], ["Si", 0.0, 0.8333, 0.406], ["Si", 0.0, 0.3333, 0.406], ["C", 1.0, 0.5, 0.3933], ["C", 0.1667, 0.8333, 0.3933], ["C", 0.0, 0.0, 0.3933], ["C", 0.1667, 0.3333, 0.3933], ["C", 0.3333, 0.6667, 0.3933], ["C", 0.3333, 0.1667, 0.3933], ["C", 0.5, 0.5, 0.3933], ["C", 0.6667, 0.8333, 0.3933], ["C", 0.5, 1.0, 0.3933], ["C", 0.6667, 0.3333, 0.3933], ["C", 0.8333, 0.6667, 0.3933], ["C", 0.8333, 0.1667, 0.3933], ["Si", 1.0, 0.5, 0.3545], ["Si", 0.1667, 0.8333, 0.3545], ["Si", 0.0, 0.0, 0.3545], ["Si", 0.1667, 0.3333, 0.3545], ["Si", 0.3333, 0.6667, 0.3545], ["Si", 0.3333, 0.1667, 0.3545], ["Si", 0.5, 0.5, 0.3545], ["Si", 0.6667, 0.8333, 0.3545], ["Si", 0.5, 1.0, 0.3545], ["Si", 0.6667, 0.3333, 0.3545], ["Si", 0.8333, 0.6667, 0.3545], ["Si", 0.8333, 0.1667, 0.3545], ["C", 0.1667, 0.6667, 0.3416], ["C", 0.3333, 0.0, 0.3416], ["C", 0.1667, 0.1667, 0.3416], ["C", 0.3333, 0.5, 0.3416], ["C", 0.5, 0.8333, 0.3416], ["C", 0.5, 0.3333, 0.3416], ["C", 0.6667, 0.6667, 0.3416], ["C", 0.8333, 0.0, 0.3416], ["C", 0.6667, 0.1667, 0.3416], ["C", 0.8333, 0.5, 0.3416], ["C", 0.0, 0.8333, 0.3416], ["C", 0.0, 0.3333, 0.3416], ["H", 0.1667, 0.6667, 0.3197], ["H", 0.3333, 0.0, 0.3197], ["H", 0.1667, 0.1667, 0.3197], ["H", 0.3333, 0.5, 0.3197], ["H", 0.5, 0.8333, 0.3197], ["H", 0.5, 0.3333, 0.3197], ["H", 0.6667, 0.6667, 0.3197], ["H", 0.8333, 0.0, 0.3197], ["H", 0.6667, 0.1667, 0.3197], ["H", 0.8333, 0.5, 0.3197], ["H", 0.0, 0.8333, 0.3197], ["H", 0.0, 0.3333, 0.3197], ["Si", 0.9977, 0.5015, 0.9989], ["Si", 0.1663, 0.8343, 0.9974], ["Si", 0.9976, 0.001, 0.0022], ["Si", 0.1632, 0.3332, 0.0004], ["Si", 0.3337, 0.6672, 0.998], ["Si", 0.333, 0.1706, 0.9968], ["Si", 0.495, 0.4998, 0.9996], ["Si", 0.6659, 0.832, 0.9989], ["Si", 0.5014, 0.0048, 0.9986], ["Si", 0.6668, 0.3417, 0.9984], ["Si", 0.8363, 0.671, 0.0017], ["Si", 0.8315, 0.166, 0.9995], ["C", 0.1663, 0.6685, 0.012], ["C", 0.3329, 0.0029, 0.0113], ["C", 0.1674, 0.1684, 0.0129], ["C", 0.3307, 0.5004, 0.0131], ["C", 0.5004, 0.836, 0.0118], ["C", 0.4972, 0.3344, 0.0123], ["C", 0.6643, 0.666, 0.0129], ["C", 0.8297, 0.9998, 0.0135], ["C", 0.6667, 0.1711, 0.012], ["C", 0.8336, 0.5028, 0.0135], ["C", 0.0032, 0.8365, 0.0137], ["C", 0.9969, 0.3333, 0.0129], ["Si", 0.1668, 0.6673, 0.0505], ["Si", 0.3331, 0.0005, 0.0503], ["Si", 0.1678, 0.1673, 0.0512], ["Si", 0.3328, 0.5003, 0.0512], ["Si", 0.4999, 0.8339, 0.0506], ["Si", 0.4992, 0.333, 0.0507], ["Si", 0.6658, 0.6663, 0.0512], ["Si", 0.8321, 0.9999, 0.0515], ["Si", 0.6665, 0.1675, 0.0507], ["Si", 0.8334, 0.5001, 0.0514], ["Si", 0.0014, 0.8337, 0.0516], ["Si", 0.9994, 0.3335, 0.0511], ["C", 0.1667, 0.5, 0.0643], ["C", 0.3333, 0.8333, 0.0643], ["C", 0.1667, 1.0, 0.0643], ["C", 0.3333, 0.3333, 0.0643], ["C", 0.5, 0.6667, 0.0643], ["C", 0.5, 0.1667, 0.0643], ["C", 0.6667, 0.5, 0.0643], ["C", 0.8333, 0.8333, 0.0643], ["C", 0.6667, 1.0, 0.0643], ["C", 0.8333, 0.3333, 0.0643], ["C", 0.0, 0.6667, 0.0643], ["C", 0.0, 0.1667, 0.0643], ["Si", 0.1667, 0.5, 0.103], ["Si", 0.3333, 0.8333, 0.103], ["Si", 0.1667, 1.0, 0.103], ["Si", 0.3333, 0.3333, 0.103], ["Si", 0.5, 0.6667, 0.103], ["Si", 0.5, 0.1667, 0.103], ["Si", 0.6667, 0.5, 0.103], ["Si", 0.8333, 0.8333, 0.103], ["Si", 0.6667, 1.0, 0.103], ["Si", 0.8333, 0.3333, 0.103], ["Si", 0.0, 0.6667, 0.103], ["Si", 0.0, 0.1667, 0.103], ["C", 0.1667, 0.6667, 0.1159], ["C", 0.3333, 0.0, 0.1159], ["C", 0.1667, 0.1667, 0.1159], ["C", 0.3333, 0.5, 0.1159], ["C", 0.5, 0.8333, 0.1159], ["C", 0.5, 0.3333, 0.1159], ["C", 0.6667, 0.6667, 0.1159], ["C", 0.8333, 0.0, 0.1159], ["C", 0.6667, 0.1667, 0.1159], ["C", 0.8333, 0.5, 0.1159], ["C", 0.0, 0.8333, 0.1159], ["C", 0.0, 0.3333, 0.1159], ["Si", 0.1667, 0.6667, 0.1545], ["Si", 0.3333, 0.0, 0.1545], ["Si", 0.1667, 0.1667, 0.1545], ["Si", 0.3333, 0.5, 0.1545], ["Si", 0.5, 0.8333, 0.1545], ["Si", 0.5, 0.3333, 0.1545], ["Si", 0.6667, 0.6667, 0.1545], ["Si", 0.8333, 0.0, 0.1545], ["Si", 0.6667, 0.1667, 0.1545], ["Si", 0.8333, 0.5, 0.1545], ["Si", 0.0, 0.8333, 0.1545], ["Si", 0.0, 0.3333, 0.1545], ["C", 1.0, 0.5, 0.1673], ["C", 0.1667, 0.8333, 0.1673], ["C", 0.0, 0.0, 0.1673], ["C", 0.1667, 0.3333, 0.1673], ["C", 0.3333, 0.6667, 0.1673], ["C", 0.3333, 0.1667, 0.1673], ["C", 0.5, 0.5, 0.1673], ["C", 0.6667, 0.8333, 0.1673], ["C", 0.5, 1.0, 0.1673], ["C", 0.6667, 0.3333, 0.1673], ["C", 0.8333, 0.6667, 0.1673], ["C", 0.8333, 0.1667, 0.1673], ["Si", 1.0, 0.5, 0.206], ["Si", 0.1667, 0.8333, 0.206], ["Si", 0.0, 0.0, 0.206], ["Si", 0.1667, 0.3333, 0.206], ["Si", 0.3333, 0.6667, 0.206], ["Si", 0.3333, 0.1667, 0.206], ["Si", 0.5, 0.5, 0.206], ["Si", 0.6667, 0.8333, 0.206], ["Si", 0.5, 1.0, 0.206], ["Si", 0.6667, 0.3333, 0.206], ["Si", 0.8333, 0.6667, 0.206], ["Si", 0.8333, 0.1667, 0.206], ["C", 0.1667, 0.6667, 0.2189], ["C", 0.3333, 0.0, 0.2189], ["C", 0.1667, 0.1667, 0.2189], ["C", 0.3333, 0.5, 0.2189], ["C", 0.5, 0.8333, 0.2189], ["C", 0.5, 0.3333, 0.2189], ["C", 0.6667, 0.6667, 0.2189], ["C", 0.8333, 0.0, 0.2189], ["C", 0.6667, 0.1667, 0.2189], ["C", 0.8333, 0.5, 0.2189], ["C", 0.0, 0.8333, 0.2189], ["C", 0.0, 0.3333, 0.2189], ["H", 0.1667, 0.6667, 0.2408], ["H", 0.3333, 0.0, 0.2408], ["H", 0.1667, 0.1667, 0.2408], ["H", 0.3333, 0.5, 0.2408], ["H", 0.5, 0.8333, 0.2408], ["H", 0.5, 0.3333, 0.2408], ["H", 0.6667, 0.6667, 0.2408], ["H", 0.8333, 0.0, 0.2408], ["H", 0.6667, 0.1667, 0.2408], ["H", 0.8333, 0.5, 0.2408], ["H", 0.0, 0.8333, 0.2408], ["H", 0.0, 0.3333, 0.2408], ["O", 0.6334, 0.9708, 0.641], ["Zn", 0.8321, 0.6494, 0.7279], ["Y", 0.687, 0.4272, 0.8787], ["Zn", 0.1978, 0.1498, 0.7852], ["Zn", 0.6451, 0.647, 0.6217], ["O", 0.0346, 0.3401, 0.6537], ["Y", 0.9577, 0.1199, 0.7362], ["O", 0.5194, 0.8609, 0.7567], ["N", 0.9972, 0.61, 0.6435], ["O", 0.502, 0.013, 0.9648], ["O", 0.8287, 0.1574, 0.9658], ["N", 0.9076, 0.0868, 0.688], ["Y", 0.8167, 0.5997, 0.6692], ["Zn", 0.3249, 0.5132, 0.614], ["O", 0.6049, 0.4471, 0.6478], ["N", 0.891, 0.6103, 0.9082], ["Zn", 0.4418, 0.3331, 0.833], ["N", 0.05, 0.9984, 0.7664], ["Zn", 0.1717, 0.1725, 0.6051], ["N", 0.7572, 0.2894, 0.9079], ["Zn", 0.8241, 0.3283, 0.9492], ["Zn", 0.1504, 0.0038, 0.9485], ["O", 0.3252, 0.7129, 0.8403], ["O", 0.7881, 0.6673, 0.7976], ["Zn", 0.5609, 0.7383, 0.7337], ["O", 0.4869, 0.497, 0.9659], ["Zn", 0.1404, 0.877, 0.6928], ["O", 0.7978, 0.7856, 0.6489], ["O", 0.1529, 0.5298, 0.78], ["O", 0.6825, 0.4662, 0.7058], ["Zn", 0.486, 0.1945, 0.7769], ["N", 0.3298, 0.1786, 0.9611], ["Y", 0.117, 0.5472, 0.7345], ["Zn", 0.1614, 0.5081, 0.9489], ["N", 0.1648, 0.8372, 0.9617], ["Zn", 0.8851, 0.9003, 0.6839], ["O", 0.6653, 0.8243, 0.5943], ["O", 0.3407, 0.1696, 0.593], ["Zn", 0.8735, 0.2624, 0.6809], ["O", 0.2363, 0.7982, 0.7485], ["O", 0.8713, 0.8614, 0.8507], ["Zn", 0.1506, 0.6721, 0.6155], ["O", 0.7279, 0.7305, 0.7479], ["N", 0.3579, 0.3193, 0.7956], ["O", 0.732, 0.7772, 0.9098], ["N", 0.8283, 0.1627, 0.5982], ["Y", 0.1162, 0.7067, 0.8457], ["Zn", 0.9634, 0.468, 0.9048], ["O", 0.4977, 0.9965, 0.5928], ["N", 0.6319, 0.0032, 0.856], ["O", 0.498, 0.1594, 0.7366], ["O", 0.8732, 0.5496, 0.8425], ["O", 0.4241, 0.531, 0.7428], ["O", 0.1761, 0.8499, 0.5948], ["N", 0.5027, 0.2229, 0.8556], ["Zn", 0.3174, 0.3882, 0.717], ["O", 0.548, 0.8359, 0.7005], ["Y", 0.5736, 0.5328, 0.7753], ["O", 0.5225, 0.3929, 0.9134], ["O", 0.3293, 0.9905, 0.6877], ["O", 0.1292, 0.3314, 0.7342], ["O", 0.0001, 0.4954, 0.5922], ["Zn", 0.6798, 0.0003, 0.6794], ["N", 0.3377, 0.6649, 0.9638], ["Zn", 0.5461, 0.0997, 0.8321], ["O", 0.666, 0.1733, 0.6913], ["Zn", 0.4102, 0.6942, 0.6748], ["Zn", 0.1109, 0.2322, 0.6752], ["Zn", 0.5161, 0.3284, 0.6152], ["Zn", 0.3525, 0.0541, 0.8732], ["O", 0.6701, 0.3849, 0.7762], ["O", 0.991, 0.0021, 0.9693], ["Zn", 0.2726, 0.4453, 0.7813], ["Zn", 0.7611, 0.6631, 0.8365], ["Zn", 0.3112, 0.6021, 0.8944], ["O", 0.6769, 0.828, 0.9658], ["N", 0.4611, 0.6283, 0.6431], ["N", 0.3091, 0.2954, 0.6832], ["N", 0.9908, 0.4964, 0.9642], ["O", 0.4839, 0.1493, 0.6368], ["N", 0.1726, 0.3433, 0.597], ["N", 0.5645, 0.5501, 0.8531], ["O", 0.4457, 0.9949, 0.9029], ["O", 0.1115, 0.7527, 0.803], ["O", 0.0017, 0.9995, 0.5945], ["Y", 0.4893, 0.2225, 0.68], ["O", 0.9404, 0.4307, 0.7034], ["Y", 0.3441, 0.7686, 0.7894], ["Zn", 0.6379, 0.0524, 0.7736], ["O", 0.848, 0.6856, 0.9688], ["Y", 0.7355, 0.3292, 0.7319], ["Y", 0.3471, 0.8348, 0.9396], ["O", 0.8034, 0.1699, 0.7529], ["Zn", 0.4485, 0.6218, 0.8353], ["N", 0.669, 0.3578, 0.9642], ["Y", 0.8276, 0.9751, 0.6236], ["Y", 0.3139, 0.3474, 0.9377], ["Zn", 0.8718, 0.838, 0.7763], ["Y", 0.5258, 0.1977, 0.9357], ["O", 0.5003, 0.4919, 0.5945], ["Zn", 0.4297, 0.4609, 0.662], ["N", 0.1417, 0.4648, 0.9087], ["N", 0.3208, 0.6805, 0.5972], ["Zn", 0.568, 0.6656, 0.8862], ["O", 0.9238, 0.562, 0.7499], ["Zn", 0.3403, 0.002, 0.6136], ["Zn", 0.678, 0.126, 0.8866], ["N", 0.9496, 0.7822, 0.6998], ["Zn", 0.1304, 0.867, 0.7679], ["Zn", 0.994, 0.6639, 0.946], ["Zn", 0.6538, 0.143, 0.6169], ["Y", 0.8388, 0.9894, 0.9401], ["Zn", 0.0796, 0.5405, 0.6703], ["O", 0.1682, 0.8888, 0.8702], ["Zn", 0.4623, 0.8401, 0.8735], ["Y", 0.6825, 0.5839, 0.9397], ["O", 0.1593, 0.332, 0.9671], ["N", 0.4829, 0.0319, 0.7965], ["Zn", 0.4919, 0.814, 0.6176], ["O", 0.0408, 0.0208, 0.917], ["O", 0.2414, 0.6429, 0.6954], ["O", 0.8125, 0.655, 0.5947], ["Zn", 0.8551, 0.5194, 0.6134], ["Zn", 0.9973, 0.3285, 0.6142], ["Y", 0.9583, 0.8376, 0.8909], ["Zn", 0.7597, 0.9414, 0.8512], ["Y", 0.4261, 0.9371, 0.7229], ["O", 0.4555, 0.6331, 0.7968], ["O", 0.6807, 0.3411, 0.5943], ["Y", 0.8961, 0.5343, 0.7934]]}, "structure_after_r2scan": {"lattice_angstrom": [[9.228, 5.328, 0.0], [-9.228, 5.328, 0.0], [0.0, 0.0, 48.892]], "sites_fractional": [["Si", 0.0004, 0.4983, 0.5585], ["Si", 0.1666, 0.8351, 0.561], ["Si", 0.9974, 0.9962, 0.5605], ["Si", 0.1679, 0.3371, 0.5613], ["Si", 0.3309, 0.6704, 0.5621], ["Si", 0.3362, 0.1667, 0.5588], ["Si", 0.5, 0.4989, 0.5607], ["Si", 0.6654, 0.8302, 0.5605], ["Si", 0.5009, 0.9986, 0.5594], ["Si", 0.6697, 0.3332, 0.5601], ["Si", 0.8292, 0.6637, 0.5614], ["Si", 0.8321, 0.1655, 0.563], ["C", 0.1659, 0.6685, 0.5475], ["C", 0.3334, 0.9993, 0.5473], ["C", 0.1665, 0.1664, 0.5483], ["C", 0.3342, 0.5026, 0.5485], ["C", 0.5001, 0.832, 0.5477], ["C", 0.5021, 0.3336, 0.5476], ["C", 0.6653, 0.665, 0.5477], ["C", 0.8322, 0.9988, 0.5485], ["C", 0.6677, 0.1662, 0.5478], ["C", 0.8334, 0.5001, 0.5474], ["C", 0.998, 0.8309, 0.5484], ["C", 0.9993, 0.3303, 0.5477], ["Si", 0.1669, 0.6673, 0.5091], ["Si", 0.3331, 0.9995, 0.5088], ["Si", 0.1662, 0.1667, 0.5092], ["Si", 0.3334, 0.5009, 0.5095], ["Si", 0.4999, 0.8325, 0.5092], ["Si", 0.5006, 0.3335, 0.5089], ["Si", 0.6663, 0.6664, 0.5091], ["Si", 0.833, 0.0, 0.5095], ["Si", 0.6674, 0.1667, 0.5092], ["Si", 0.8332, 0.5002, 0.5089], ["Si", 0.9993, 0.8324, 0.5094], ["Si", 0.9996, 0.332, 0.5092], ["C", 0.1667, 0.5, 0.4962], ["C", 0.3333, 0.8333, 0.4962], ["C", 0.1667, 1.0, 0.4962], ["C", 0.3333, 0.3333, 0.4962], ["C", 0.5, 0.6667, 0.4962], ["C", 0.5, 0.1667, 0.4962], ["C", 0.6667, 0.5, 0.4962], ["C", 0.8333, 0.8333, 0.4962], ["C", 0.6667, 1.0, 0.4962], ["C", 0.8333, 0.3333, 0.4962], ["C", 0.0, 0.6667, 0.4962], ["C", 0.0, 0.1667, 0.4962], ["Si", 0.1667, 0.5, 0.4575], ["Si", 0.3333, 0.8333, 0.4575], ["Si", 0.1667, 1.0, 0.4575], ["Si", 0.3333, 0.3333, 0.4575], ["Si", 0.5, 0.6667, 0.4575], ["Si", 0.5, 0.1667, 0.4575], ["Si", 0.6667, 0.5, 0.4575], ["Si", 0.8333, 0.8333, 0.4575], ["Si", 0.6667, 1.0, 0.4575], ["Si", 0.8333, 0.3333, 0.4575], ["Si", 0.0, 0.6667, 0.4575], ["Si", 0.0, 0.1667, 0.4575], ["C", 0.1667, 0.6667, 0.4446], ["C", 0.3333, 0.0, 0.4446], ["C", 0.1667, 0.1667, 0.4446], ["C", 0.3333, 0.5, 0.4446], ["C", 0.5, 0.8333, 0.4446], ["C", 0.5, 0.3333, 0.4446], ["C", 0.6667, 0.6667, 0.4446], ["C", 0.8333, 0.0, 0.4446], ["C", 0.6667, 0.1667, 0.4446], ["C", 0.8333, 0.5, 0.4446], ["C", 0.0, 0.8333, 0.4446], ["C", 0.0, 0.3333, 0.4446], ["Si", 0.1667, 0.6667, 0.406], ["Si", 0.3333, 0.0, 0.406], ["Si", 0.1667, 0.1667, 0.406], ["Si", 0.3333, 0.5, 0.406], ["Si", 0.5, 0.8333, 0.406], ["Si", 0.5, 0.3333, 0.406], ["Si", 0.6667, 0.6667, 0.406], ["Si", 0.8333, 0.0, 0.406], ["Si", 0.6667, 0.1667, 0.406], ["Si", 0.8333, 0.5, 0.406], ["Si", 0.0, 0.8333, 0.406], ["Si", 0.0, 0.3333, 0.406], ["C", 1.0, 0.5, 0.3933], ["C", 0.1667, 0.8333, 0.3933], ["C", 0.0, 0.0, 0.3933], ["C", 0.1667, 0.3333, 0.3933], ["C", 0.3333, 0.6667, 0.3933], ["C", 0.3333, 0.1667, 0.3933], ["C", 0.5, 0.5, 0.3933], ["C", 0.6667, 0.8333, 0.3933], ["C", 0.5, 1.0, 0.3933], ["C", 0.6667, 0.3333, 0.3933], ["C", 0.8333, 0.6667, 0.3933], ["C", 0.8333, 0.1667, 0.3933], ["Si", 1.0, 0.5, 0.3545], ["Si", 0.1667, 0.8333, 0.3545], ["Si", 0.0, 0.0, 0.3545], ["Si", 0.1667, 0.3333, 0.3545], ["Si", 0.3333, 0.6667, 0.3545], ["Si", 0.3333, 0.1667, 0.3545], ["Si", 0.5, 0.5, 0.3545], ["Si", 0.6667, 0.8333, 0.3545], ["Si", 0.5, 1.0, 0.3545], ["Si", 0.6667, 0.3333, 0.3545], ["Si", 0.8333, 0.6667, 0.3545], ["Si", 0.8333, 0.1667, 0.3545], ["C", 0.1667, 0.6667, 0.3416], ["C", 0.3333, 0.0, 0.3416], ["C", 0.1667, 0.1667, 0.3416], ["C", 0.3333, 0.5, 0.3416], ["C", 0.5, 0.8333, 0.3416], ["C", 0.5, 0.3333, 0.3416], ["C", 0.6667, 0.6667, 0.3416], ["C", 0.8333, 0.0, 0.3416], ["C", 0.6667, 0.1667, 0.3416], ["C", 0.8333, 0.5, 0.3416], ["C", 0.0, 0.8333, 0.3416], ["C", 0.0, 0.3333, 0.3416], ["H", 0.1667, 0.6667, 0.3197], ["H", 0.3333, 0.0, 0.3197], ["H", 0.1667, 0.1667, 0.3197], ["H", 0.3333, 0.5, 0.3197], ["H", 0.5, 0.8333, 0.3197], ["H", 0.5, 0.3333, 0.3197], ["H", 0.6667, 0.6667, 0.3197], ["H", 0.8333, 0.0, 0.3197], ["H", 0.6667, 0.1667, 0.3197], ["H", 0.8333, 0.5, 0.3197], ["H", 0.0, 0.8333, 0.3197], ["H", 0.0, 0.3333, 0.3197], ["Si", 0.9987, 0.4995, 0.9998], ["Si", 0.1661, 0.8344, 0.9979], ["Si", 0.9989, 0.0001, 0.0022], ["Si", 0.1638, 0.3324, 0.9999], ["Si", 0.3339, 0.6651, 0.9991], ["Si", 0.3355, 0.1687, 0.9976], ["Si", 0.4971, 0.4997, 0.9999], ["Si", 0.6671, 0.8312, 0.9988], ["Si", 0.5003, 0.0017, 0.9982], ["Si", 0.6702, 0.3388, 0.9991], ["Si", 0.8357, 0.6702, 0.002], ["Si", 0.8316, 0.1652, 1.0], ["C", 0.1652, 0.6677, 0.0123], ["C", 0.3333, 0.0007, 0.0113], ["C", 0.1686, 0.1682, 0.0126], ["C", 0.331, 0.4983, 0.0131], ["C", 0.5009, 0.8347, 0.0116], ["C", 0.4991, 0.3342, 0.0122], ["C", 0.6644, 0.6653, 0.0129], ["C", 0.8307, 0.9991, 0.0132], ["C", 0.6657, 0.1676, 0.0121], ["C", 0.8342, 0.5025, 0.0138], ["C", 0.0026, 0.835, 0.0138], ["C", 0.998, 0.3323, 0.0127], ["Si", 0.1666, 0.6672, 0.0511], ["Si", 0.3331, 0.0001, 0.0505], ["Si", 0.1679, 0.1675, 0.0512], ["Si", 0.333, 0.4997, 0.0514], ["Si", 0.5003, 0.8338, 0.0507], ["Si", 0.5, 0.3331, 0.051], ["Si", 0.6659, 0.6664, 0.0514], ["Si", 0.8323, 0.9998, 0.0515], ["Si", 0.6661, 0.1666, 0.0509], ["Si", 0.8338, 0.5001, 0.0518], ["Si", 0.0013, 0.8337, 0.0518], ["Si", 0.9997, 0.3332, 0.0514], ["C", 0.1667, 0.5, 0.0643], ["C", 0.3333, 0.8333, 0.0643], ["C", 0.1667, 1.0, 0.0643], ["C", 0.3333, 0.3333, 0.0643], ["C", 0.5, 0.6667, 0.0643], ["C", 0.5, 0.1667, 0.0643], ["C", 0.6667, 0.5, 0.0643], ["C", 0.8333, 0.8333, 0.0643], ["C", 0.6667, 1.0, 0.0643], ["C", 0.8333, 0.3333, 0.0643], ["C", 0.0, 0.6667, 0.0643], ["C", 0.0, 0.1667, 0.0643], ["Si", 0.1667, 0.5, 0.103], ["Si", 0.3333, 0.8333, 0.103], ["Si", 0.1667, 1.0, 0.103], ["Si", 0.3333, 0.3333, 0.103], ["Si", 0.5, 0.6667, 0.103], ["Si", 0.5, 0.1667, 0.103], ["Si", 0.6667, 0.5, 0.103], ["Si", 0.8333, 0.8333, 0.103], ["Si", 0.6667, 1.0, 0.103], ["Si", 0.8333, 0.3333, 0.103], ["Si", 0.0, 0.6667, 0.103], ["Si", 0.0, 0.1667, 0.103], ["C", 0.1667, 0.6667, 0.1159], ["C", 0.3333, 0.0, 0.1159], ["C", 0.1667, 0.1667, 0.1159], ["C", 0.3333, 0.5, 0.1159], ["C", 0.5, 0.8333, 0.1159], ["C", 0.5, 0.3333, 0.1159], ["C", 0.6667, 0.6667, 0.1159], ["C", 0.8333, 0.0, 0.1159], ["C", 0.6667, 0.1667, 0.1159], ["C", 0.8333, 0.5, 0.1159], ["C", 0.0, 0.8333, 0.1159], ["C", 0.0, 0.3333, 0.1159], ["Si", 0.1667, 0.6667, 0.1545], ["Si", 0.3333, 0.0, 0.1545], ["Si", 0.1667, 0.1667, 0.1545], ["Si", 0.3333, 0.5, 0.1545], ["Si", 0.5, 0.8333, 0.1545], ["Si", 0.5, 0.3333, 0.1545], ["Si", 0.6667, 0.6667, 0.1545], ["Si", 0.8333, 0.0, 0.1545], ["Si", 0.6667, 0.1667, 0.1545], ["Si", 0.8333, 0.5, 0.1545], ["Si", 0.0, 0.8333, 0.1545], ["Si", 0.0, 0.3333, 0.1545], ["C", 1.0, 0.5, 0.1673], ["C", 0.1667, 0.8333, 0.1673], ["C", 0.0, 0.0, 0.1673], ["C", 0.1667, 0.3333, 0.1673], ["C", 0.3333, 0.6667, 0.1673], ["C", 0.3333, 0.1667, 0.1673], ["C", 0.5, 0.5, 0.1673], ["C", 0.6667, 0.8333, 0.1673], ["C", 0.5, 1.0, 0.1673], ["C", 0.6667, 0.3333, 0.1673], ["C", 0.8333, 0.6667, 0.1673], ["C", 0.8333, 0.1667, 0.1673], ["Si", 1.0, 0.5, 0.206], ["Si", 0.1667, 0.8333, 0.206], ["Si", 0.0, 0.0, 0.206], ["Si", 0.1667, 0.3333, 0.206], ["Si", 0.3333, 0.6667, 0.206], ["Si", 0.3333, 0.1667, 0.206], ["Si", 0.5, 0.5, 0.206], ["Si", 0.6667, 0.8333, 0.206], ["Si", 0.5, 1.0, 0.206], ["Si", 0.6667, 0.3333, 0.206], ["Si", 0.8333, 0.6667, 0.206], ["Si", 0.8333, 0.1667, 0.206], ["C", 0.1667, 0.6667, 0.2189], ["C", 0.3333, 0.0, 0.2189], ["C", 0.1667, 0.1667, 0.2189], ["C", 0.3333, 0.5, 0.2189], ["C", 0.5, 0.8333, 0.2189], ["C", 0.5, 0.3333, 0.2189], ["C", 0.6667, 0.6667, 0.2189], ["C", 0.8333, 0.0, 0.2189], ["C", 0.6667, 0.1667, 0.2189], ["C", 0.8333, 0.5, 0.2189], ["C", 0.0, 0.8333, 0.2189], ["C", 0.0, 0.3333, 0.2189], ["H", 0.1667, 0.6667, 0.2408], ["H", 0.3333, 0.0, 0.2408], ["H", 0.1667, 0.1667, 0.2408], ["H", 0.3333, 0.5, 0.2408], ["H", 0.5, 0.8333, 0.2408], ["H", 0.5, 0.3333, 0.2408], ["H", 0.6667, 0.6667, 0.2408], ["H", 0.8333, 0.0, 0.2408], ["H", 0.6667, 0.1667, 0.2408], ["H", 0.8333, 0.5, 0.2408], ["H", 0.0, 0.8333, 0.2408], ["H", 0.0, 0.3333, 0.2408], ["O", 0.6321, 0.9656, 0.6414], ["Zn", 0.8452, 0.6397, 0.7264], ["Y", 0.6741, 0.438, 0.8788], ["Zn", 0.2029, 0.15, 0.7777], ["Zn", 0.645, 0.6488, 0.6203], ["O", 0.0388, 0.3407, 0.6545], ["Y", 0.962, 0.1393, 0.7343], ["O", 0.5278, 0.8496, 0.7588], ["N", 0.9925, 0.5972, 0.6426], ["O", 0.4972, 0.0048, 0.9641], ["O", 0.8295, 0.1601, 0.9661], ["N", 0.9146, 0.078, 0.6854], ["Y", 0.8167, 0.5991, 0.6669], ["Zn", 0.3261, 0.5101, 0.6139], ["O", 0.5997, 0.4358, 0.6488], ["N", 0.8751, 0.6239, 0.9094], ["Zn", 0.4235, 0.2687, 0.8269], ["N", 0.0547, 0.9867, 0.7617], ["Zn", 0.1695, 0.1693, 0.605], ["N", 0.7695, 0.301, 0.9085], ["Zn", 0.8331, 0.3306, 0.9483], ["Zn", 0.1566, 0.0052, 0.9488], ["O", 0.3468, 0.7198, 0.8441], ["O", 0.8019, 0.6696, 0.7976], ["Zn", 0.5722, 0.7338, 0.734], ["O", 0.4867, 0.4971, 0.9661], ["Zn", 0.1545, 0.8739, 0.694], ["O", 0.7961, 0.7822, 0.6486], ["O", 0.1585, 0.5284, 0.7813], ["O", 0.7127, 0.4536, 0.704], ["Zn", 0.4937, 0.191, 0.7777], ["N", 0.3395, 0.1766, 0.9618], ["Y", 0.1309, 0.5439, 0.7363], ["Zn", 0.1575, 0.5041, 0.9475], ["N", 0.1641, 0.8346, 0.9619], ["Zn", 0.9028, 0.8974, 0.6837], ["O", 0.6652, 0.8225, 0.5945], ["O", 0.3401, 0.1678, 0.5933], ["Zn", 0.8813, 0.26, 0.681], ["O", 0.2494, 0.7942, 0.7494], ["O", 0.9038, 0.8825, 0.8499], ["Zn", 0.1495, 0.6678, 0.6142], ["O", 0.7344, 0.713, 0.7466], ["N", 0.3732, 0.3013, 0.7922], ["O", 0.7512, 0.8127, 0.9106], ["N", 0.8276, 0.1602, 0.5984], ["Y", 0.1314, 0.7087, 0.8474], ["Zn", 0.9564, 0.4951, 0.9034], ["O", 0.4979, 0.9939, 0.5928], ["N", 0.6621, 0.0213, 0.8567], ["O", 0.5116, 0.1579, 0.7384], ["O", 0.8938, 0.555, 0.8429], ["O", 0.4373, 0.5282, 0.743], ["O", 0.1748, 0.8463, 0.5949], ["N", 0.5042, 0.2211, 0.856], ["Zn", 0.326, 0.3716, 0.7193], ["O", 0.5521, 0.8311, 0.7015], ["Y", 0.5868, 0.5281, 0.7759], ["O", 0.5232, 0.3911, 0.9144], ["O", 0.3444, 0.9875, 0.6898], ["O", 0.1696, 0.306, 0.7472], ["O", 0.0009, 0.4931, 0.5919], ["Zn", 0.6869, 0.9924, 0.6793], ["N", 0.3265, 0.6594, 0.9645], ["Zn", 0.5581, 0.0963, 0.8332], ["O", 0.6777, 0.1679, 0.6923], ["Zn", 0.4158, 0.6913, 0.6757], ["Zn", 0.118, 0.2272, 0.6743], ["Zn", 0.5143, 0.3252, 0.6151], ["Zn", 0.3574, 0.0543, 0.8742], ["O", 0.6875, 0.3829, 0.7777], ["O", 0.9951, 0.9984, 0.9692], ["Zn", 0.2814, 0.4393, 0.7793], ["Zn", 0.7935, 0.6788, 0.8368], ["Zn", 0.3313, 0.6181, 0.8917], ["O", 0.678, 0.8258, 0.9654], ["N", 0.4605, 0.6225, 0.6434], ["N", 0.314, 0.2879, 0.6844], ["N", 0.9905, 0.4991, 0.9645], ["O", 0.4843, 0.1437, 0.6372], ["N", 0.1716, 0.3408, 0.5972], ["N", 0.6072, 0.5904, 0.857], ["O", 0.4512, 0.9918, 0.9031], ["O", 0.1281, 0.7544, 0.8041], ["O", 0.9994, 0.9964, 0.5947], ["Y", 0.5046, 0.2215, 0.6799], ["O", 0.9622, 0.3439, 0.7169], ["Y", 0.3509, 0.7612, 0.7906], ["Zn", 0.6391, 0.0379, 0.7777], ["O", 0.842, 0.6804, 0.969], ["Y", 0.7497, 0.3177, 0.7344], ["Y", 0.3351, 0.8262, 0.938], ["O", 0.8008, 0.1517, 0.7572], ["Zn", 0.4721, 0.6222, 0.8365], ["N", 0.6773, 0.3557, 0.9645], ["Y", 0.8288, 0.9748, 0.624], ["Y", 0.3189, 0.3363, 0.9384], ["Zn", 0.8791, 0.833, 0.7736], ["Y", 0.5337, 0.1933, 0.9355], ["O", 0.4998, 0.4897, 0.5946], ["Zn", 0.4293, 0.4549, 0.6625], ["N", 0.1563, 0.55, 0.9077], ["N", 0.3223, 0.6775, 0.5972], ["Zn", 0.5901, 0.7035, 0.8865], ["O", 0.9375, 0.5551, 0.7492], ["Zn", 0.3413, 1.0, 0.6131], ["Zn", 0.7253, 0.1545, 0.885], ["N", 0.9614, 0.7714, 0.6979], ["Zn", 0.1426, 0.8659, 0.7683], ["Zn", 0.988, 0.6673, 0.9463], ["Zn", 0.6533, 0.139, 0.617], ["Y", 0.8476, 0.999, 0.9409], ["Zn", 0.0999, 0.5462, 0.6661], ["O", 0.1761, 0.8856, 0.8731], ["Zn", 0.4846, 0.8682, 0.8747], ["Y", 0.6812, 0.6061, 0.9393], ["O", 0.1598, 0.3331, 0.966], ["N", 0.4813, 0.0232, 0.7985], ["Zn", 0.491, 0.8121, 0.6177], ["O", 0.0638, 0.0468, 0.9172], ["O", 0.2348, 0.6254, 0.695], ["O", 0.8125, 0.6512, 0.5948], ["Zn", 0.851, 0.509, 0.612], ["Zn", 0.9972, 0.3261, 0.614], ["Y", 0.9708, 0.8558, 0.8916], ["Zn", 0.7854, 0.9543, 0.8503], ["Y", 0.4422, 0.9388, 0.7249], ["O", 0.454, 0.6136, 0.7984], ["O", 0.6778, 0.3373, 0.5942], ["Y", 0.9148, 0.5377, 0.7939]]}, "definitions": "The barrier for holes is the channel's valence edge less the insulator's, and that for electrons is the insulator's conduction edge less the channel's. By our own rule, the glass's valence edge passes over one filled level for every 20 anions, which in oxides usually puts it 0.2 to 0.7 eV under the highest, and with nitrogen can put it further. Its conduction edge passes over up to as many empty levels that are spread over fewer than ten atoms.", "notes_on_the_results": {"known_limit": "Against 12 measured cases on GaN and SiC, ten of this method's conduction edges were within about 0.8 eV, as often high as low. MgO's was about 3 eV too low, and that of an oxide of Al and Ti 1.5 eV too high. So a change in the barrier for electrons between insulators was no better than predicting none. "}, "run_times": ["r²SCAN and HSE06 on the channel's crystal (8 atoms): 8 s on 16 vCPUs (Intel Xeon).", "melt, quench and vibrations of the glass with PET-MAD, 6 runs (126 atoms): 3,114 to 3,399 s each on 4 vCPUs (AMD EPYC).", "r²SCAN relaxation of the glass in the DFT code, 6 runs (126 atoms): 199 to 712 s each on 16 vCPUs (AMD EPYC, Intel Xeon).", "levels of the glass in the DFT code, once with HSE06 and twice with dielectric-dependent PBE0, 6 runs (126 atoms): 423 to 978 s each on 16 vCPUs (AMD EPYC, Intel Xeon).", "melt and quench of the insulator on the channel with PET-MAD, 10 runs (298 atoms): 937 to 2,145 s each on 16 vCPUs (AMD EPYC).", "r²SCAN relaxation of the stack in the DFT code, 10 runs (394 atoms): 238 to 745 s each on 16 vCPUs (AMD EPYC, Intel Xeon)."]}